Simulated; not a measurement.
{"material": "amorphous SiO₂/largely crystalline HfO₂ with an oxide layer of 75% Ag and 25% B", "family": "dipole layers between amorphous silica and largely crystalline hafnia", "design": {"dopant": "B", "codopant": "Ag", "share": 75}, "added_cations_1e14_per_cm2": {"Ag": 5.44, "B": 1.81}, "method": "Learned potentials made this structure. NEP89 quenched the two films, and PET-MAD relaxed them, and then, with every mass set to 25 u, melted the middle of the stack at 5000 K, held it at 3200 K for 4.5 ps, cooled it to 1400 K in 9 ps and then to 100 K, and relaxed it. r²SCAN at 500 eV (PAW, Γ point, dipole correction) then relaxed it for up to 12 steps, towards 0.12 eV/Å. Atoms tagged 0 stayed where the potentials put them, and those tagged 2 moved as one body. The undoped stacks' and crystalline oxides' values were calculated beforehand in the DFT code, with the same PAW files. A threshold shift is the vacuum step of a blank, which is the same stack with a layer of HfO₂, less this stack's.", "check_against_measurements": "This method missed its check: for six elements, differences between mean shifts were 0.32 V off, where 0.25 was allowed and predicting no change gives 0.44. That supports a large change's direction, and not its size. The other quantities are unchecked. No measured shift was compared for Ag. No measured shift was compared for B.", "limits": "There is no silicon channel, gate metal or fixed charge, and the layer was put at the interface by hand. The potentials have no explicit long-range electrostatics. PET-MAD's energies favour large dipoles more than r²SCAN's do, so it probably exaggerates differences between layers. The slab's free faces can set its gap. The melt's height is fixed by an assumed volume for each oxide, which the added thickness mostly repeats.", "note": "This is one small glass. Its step scatters from glass to glass by 0.6 to 1.2 V, depending on the layer, so only the mean of many is a prediction. A state's shares are as the DFT code divides it among the atoms, and another division would give other shares.", "zero_of_the_shifts": "The blank only adds HfO₂ to HfO₂, which should shift nothing, yet its vacuum step lies 0.26 ± 0.05 V from that of the stack with no layer, for an unknown cause. So the zero of these shifts is unsure by about that much, and those from the blank were mostly more negative than the measured ones.", "threshold_shift_of_all_cells_V": {"mean": -0.777, "standard_error": 0.094, "cells": 124, "mean_from_the_stack_with_no_layer": -0.51}, "r2SCAN": {"vacuum_step_hafnia_less_silica_eV": -1.224, "slab_gap_eV": 2.572, "highest_filled_state_shares": {"O": 0.4, "Si": 0.01, "Hf": 0.02, "Ag": 0.56, "B": 0.0}, "lowest_empty_state_shares": {"O": 0.38, "Si": 0.03, "Hf": 0.02, "Ag": 0.57, "B": 0.01}, "threshold_shift_V": -0.369, "largest_force_left_eV_per_angstrom": 0.146, "dopants": {"Ag": {"effective_coordination_number": 2.3, "oxygen_bond_angstrom": 2.182, "share_of_its_oxygens_on_Si": 0.73, "share_of_its_oxygens_on_Hf": 0.27}, "B": {"effective_coordination_number": 2.98, "oxygen_bond_angstrom": 1.374, "share_of_its_oxygens_on_Si": 0.67, "share_of_its_oxygens_on_Hf": 0.33}}, "Si_O_Si_bridges": 42, "oxygens_on_one_Si": 12, "O_O_bonds": 0}, "structure_from_the_learned_potentials": {"cell_angstrom": [10.5, 10.5, 29.0], "elements": "O O O Si O O Si O O Si Si Si O O Si Si O Si O Si O Si Si Si O O Si O Si O O O Si Si O O Si O O Si O O Si O O O O O O O O O O Si O Si Si O O Si O O O O O O O O Si O O O O O O O Hf Hf Hf Hf Hf Hf O Hf O Hf O O O O Hf O Hf O O O Hf O O Hf O O O O O O Hf Hf O O O O Hf Hf O O O O O O O O O O Hf O O O O O Hf Hf Hf Hf O Hf O Hf O O O O O Hf O Ag Ag O B O Ag Ag O Ag O Ag O B", "tags": "10010000100000111011110111110010001010000100001011110011000110000111010121122221211111121222112222112211111121212121211121222121221122221212122111111111111111", "positions_angstrom": [[4.466, 10.328, 11.922], [1.394, 6.51, 7.663], [8.62, 4.161, 5.406], [0.423, 6.423, 11.302], [8.257, 10.079, 8.945], [5.277, 7.773, 5.878], [3.845, 8.242, 6.445], [9.301, 0.424, 6.844], [5.376, 8.37, 10.332], [4.896, 7.31, 9.156], [1.675, 0.043, 9.031], [8.517, 4.153, 8.534], [9.757, 8.275, 7.577], [2.667, 0.768, 7.994], [8.494, 10.449, 10.553], [6.854, 9.232, 14.29], [6.501, 9.392, 15.849], [6.628, 7.547, 6.731], [4.207, 6.112, 10.018], [3.437, 0.926, 11.278], [4.129, 1.95, 10.208], [8.435, 5.18, 11.316], [4.367, 3.67, 6.448], [4.986, 8.803, 11.846], [9.778, 9.79, 11.183], [7.664, 3.907, 11.932], [7.258, 2.542, 11.154], [10.38, 7.338, 12.569], [2.022, 5.938, 6.28], [6.277, 7.185, 8.298], [7.091, 10.142, 11.443], [3.202, 4.806, 6.314], [3.911, 0.792, 6.984], [8.727, 9.536, 7.495], [6.499, 2.765, 9.742], [3.847, 7.892, 8.049], [8.865, 7.172, 13.188], [3.892, 2.138, 6.026], [4.679, 3.568, 8.038], [0.535, 7.675, 8.384], [0.061, 2.708, 6.574], [6.935, 0.26, 13.76], [7.195, 4.681, 6.076], [7.486, 8.92, 6.664], [1.434, 8.998, 8.627], [0.747, 5.16, 5.564], [10.047, 5.058, 11.475], [3.81, 9.864, 6.203], [0.145, 7.089, 9.86], [8.535, 1.582, 10.909], [3.659, 7.813, 12.029], [1.778, 9.115, 17.625], [7.202, 4.192, 7.614], [10.064, 4.243, 6.225], [7.957, 6.609, 11.928], [3.567, 6.23, 11.529], [5.148, 2.332, 8.966], [7.341, 6.294, 6.015], [0.371, 0.977, 8.83], [1.594, 7.736, 16.661], [2.584, 1.614, 12.453], [2.702, 7.331, 5.691], [9.688, 4.899, 7.677], [8.979, 2.593, 8.65], [5.714, 4.137, 5.598], [1.967, 5.987, 11.47], [4.309, 5.342, 12.627], [8.145, 5.101, 9.752], [9.943, 1.676, 7.699], [1.013, 8.111, 15.234], [5.21, 1.019, 7.98], [2.347, 0.014, 10.477], [10.0, 0.753, 23.594], [4.852, 1.233, 17.88], [7.869, 1.256, 17.938], [1.251, 3.146, 21.578], [3.003, 4.564, 22.06], [1.251, 1.901, 23.166], [8.256, 7.146, 23.169], [9.859, 5.438, 18.364], [6.503, 4.565, 22.059], [8.076, 2.654, 19.541], [2.825, 6.691, 16.67], [8.455, 8.213, 19.462], [1.311, 4.396, 18.046], [3.077, 0.271, 18.302], [2.818, 6.952, 19.498], [8.262, 8.395, 21.587], [8.256, 3.989, 18.056], [1.252, 5.674, 21.779], [10.003, 9.81, 22.072], [1.254, 8.395, 21.586], [1.254, 2.856, 19.424], [5.138, 6.502, 18.497], [10.006, 8.442, 23.549], [3.002, 8.444, 23.542], [8.252, 1.899, 23.164], [3.0, 3.196, 23.535], [8.29, 8.485, 13.944], [6.559, 5.152, 17.944], [10.001, 3.195, 23.54], [4.751, 0.425, 21.776], [10.11, 9.549, 19.799], [4.744, 4.065, 17.781], [6.516, 9.11, 19.643], [0.494, 7.095, 17.704], [4.576, 8.121, 19.478], [3.2, 5.388, 18.203], [4.754, 5.678, 21.771], [9.557, 5.22, 16.271], [6.5, 3.195, 23.53], [3.086, 4.24, 19.927], [3.0, 9.812, 22.068], [6.457, 10.255, 17.7], [3.007, 6.001, 23.588], [6.449, 4.261, 19.865], [8.254, 0.422, 21.78], [10.062, 4.229, 19.971], [9.866, 1.025, 16.014], [9.924, 1.779, 19.454], [3.002, 0.755, 23.591], [10.048, 6.934, 19.902], [1.25, 0.423, 21.781], [4.749, 3.152, 21.576], [6.502, 9.813, 22.068], [4.568, 9.272, 17.894], [6.504, 6.002, 23.587], [3.05, 1.722, 19.736], [8.258, 3.146, 21.578], [8.254, 5.675, 21.776], [9.785, 0.461, 17.865], [4.818, 2.74, 19.467], [4.75, 1.901, 23.16], [4.755, 7.148, 23.166], [10.003, 6.0, 23.592], [10.004, 4.561, 22.064], [8.456, 9.326, 17.805], [1.254, 7.147, 23.17], [6.404, 1.658, 19.983], [6.505, 8.444, 23.54], [2.938, 9.515, 19.942], [4.753, 8.4, 21.584], [6.5, 0.755, 23.588], [1.152, 8.14, 19.494], [8.737, 5.946, 14.223], [10.41, 9.949, 14.723], [3.452, 3.457, 12.789], [7.986, 6.545, 18.455], [6.742, 0.544, 12.456], [6.272, 1.803, 12.192], [0.596, 0.56, 12.273], [5.743, 5.516, 14.232], [7.149, 5.439, 15.923], [2.328, 8.084, 13.661], [5.794, 8.48, 13.249], [9.835, 3.088, 16.004], [1.35, 1.288, 17.958], [8.478, 5.543, 15.508]]}, "structure_after_r2SCAN": {"cell_angstrom": [10.5, 10.5, 29.0], "elements": "O O O Si O O Si O O Si Si Si O O Si Si O Si O Si O Si Si Si O O Si O Si O O O Si Si O O Si O O Si O O Si O O O O O O O O O O Si O Si Si O O Si O O O O O O O O Si O O O O O O O Hf Hf Hf Hf Hf Hf O Hf O Hf O O O O Hf O Hf O O O Hf O O Hf O O O O O O Hf Hf O O O O Hf Hf O O O O O O O O O O Hf O O O O O Hf Hf Hf Hf O Hf O Hf O O O O O Hf O Ag Ag O B O Ag Ag O Ag O Ag O B", "tags": "10010000100000111011110111110010001010000100001011110011000110000111010121122221211111121222112222112211111121212121211121222121221122221212122111111111111111", "positions_angstrom": [[4.472, 10.325, 11.885], [1.394, 6.51, 7.663], [8.62, 4.161, 5.406], [0.385, 6.34, 11.25], [8.257, 10.079, 8.945], [5.277, 7.773, 5.878], [3.845, 8.242, 6.445], [9.301, 0.424, 6.844], [5.359, 8.391, 10.293], [4.896, 7.31, 9.156], [1.675, 0.043, 9.031], [8.517, 4.153, 8.534], [9.757, 8.275, 7.577], [2.667, 0.768, 7.994], [8.582, 10.367, 10.548], [6.809, 8.949, 14.228], [6.386, 8.876, 15.743], [6.628, 7.547, 6.731], [4.214, 6.098, 9.992], [3.44, 0.94, 11.276], [4.123, 1.972, 10.207], [8.429, 5.022, 11.314], [4.367, 3.67, 6.448], [4.904, 8.78, 11.791], [9.923, 9.759, 11.116], [7.719, 3.734, 11.942], [7.294, 2.388, 11.152], [10.284, 7.185, 12.538], [2.022, 5.938, 6.28], [6.277, 7.185, 8.298], [7.241, 10.013, 11.484], [3.202, 4.806, 6.314], [3.911, 0.792, 6.984], [8.727, 9.536, 7.495], [6.511, 2.681, 9.765], [3.847, 7.892, 8.049], [8.835, 6.864, 13.274], [3.892, 2.138, 6.026], [4.679, 3.568, 8.038], [0.535, 7.675, 8.384], [0.061, 2.708, 6.574], [6.955, 0.013, 13.806], [7.195, 4.681, 6.076], [7.486, 8.92, 6.664], [1.434, 8.998, 8.627], [0.747, 5.16, 5.564], [10.049, 4.944, 11.391], [3.81, 9.864, 6.203], [0.109, 7.059, 9.837], [8.606, 1.498, 10.872], [3.548, 7.835, 11.906], [1.859, 7.862, 17.372], [7.202, 4.192, 7.614], [10.064, 4.243, 6.225], [7.885, 6.355, 12.039], [3.517, 6.228, 11.471], [5.148, 2.332, 8.966], [7.341, 6.294, 6.015], [0.371, 0.977, 8.83], [1.603, 6.545, 16.349], [2.616, 1.64, 12.46], [2.702, 7.331, 5.691], [9.688, 4.899, 7.677], [8.979, 2.593, 8.65], [5.714, 4.137, 5.598], [1.933, 5.925, 11.391], [4.247, 5.4, 12.614], [8.088, 5.056, 9.763], [9.943, 1.676, 7.699], [1.027, 7.094, 14.984], [5.21, 1.019, 7.98], [2.341, 0.04, 10.477], [10.052, -0.61, 23.281], [4.759, 0.116, 17.564], [8.054, 0.178, 17.525], [1.303, 1.783, 21.265], [3.055, 3.2, 21.746], [1.302, 0.538, 22.852], [8.308, 5.782, 22.856], [9.92, 4.193, 18.015], [6.555, 3.201, 21.745], [8.192, 1.448, 19.165], [2.808, 5.453, 16.337], [8.488, 6.964, 19.153], [1.338, 3.174, 17.747], [3.1, -0.973, 18.033], [2.873, 5.677, 19.171], [8.314, 7.032, 21.273], [8.318, 2.799, 17.686], [1.304, 4.311, 21.465], [10.055, 8.446, 21.759], [1.306, 7.032, 21.272], [1.295, 1.581, 19.102], [5.186, 5.27, 18.166], [10.058, 7.079, 23.235], [3.054, 7.08, 23.229], [8.304, 0.535, 22.851], [3.052, 1.833, 23.221], [8.23, 8.185, 13.94], [6.613, 3.939, 17.583], [10.053, 1.831, 23.226], [4.803, -0.938, 21.462], [10.171, 8.243, 19.507], [4.794, 2.856, 17.443], [6.567, 7.881, 19.496], [0.486, 5.898, 17.363], [4.634, 6.872, 19.178], [3.239, 4.163, 17.862], [4.806, 4.315, 21.458], [9.586, 4.063, 15.871], [6.552, 1.832, 23.216], [3.151, 2.95, 19.58], [3.052, 8.449, 21.755], [6.489, 9.326, 17.72], [3.059, 4.638, 23.274], [6.505, 2.933, 19.521], [8.306, -0.942, 21.466], [10.052, 2.92, 19.63], [10.018, -0.198, 15.659], [9.996, 0.485, 19.15], [3.054, -0.608, 23.277], [10.095, 5.627, 19.568], [1.302, -0.94, 21.468], [4.801, 1.788, 21.262], [6.553, 8.449, 21.754], [4.677, 8.124, 17.7], [6.556, 4.638, 23.273], [3.071, 0.445, 19.484], [8.31, 1.783, 21.264], [8.306, 4.311, 21.462], [9.857, -0.768, 17.496], [4.822, 1.519, 19.114], [4.802, 0.538, 22.846], [4.807, 5.784, 22.852], [10.054, 4.636, 23.278], [10.055, 3.198, 21.75], [8.42, 8.193, 17.592], [1.306, 5.783, 22.857], [6.471, 0.285, 19.424], [6.557, 7.08, 23.226], [2.976, 8.216, 19.659], [4.805, 7.037, 21.27], [6.551, -0.608, 23.275], [1.194, 6.855, 19.189], [8.837, 5.649, 14.314], [10.702, 9.204, 13.95], [3.398, 3.508, 12.836], [8.015, 5.316, 18.14], [6.851, 0.37, 12.51], [6.388, 1.631, 12.243], [0.547, 0.771, 12.217], [5.778, 4.985, 14.065], [7.208, 4.425, 15.598], [2.569, 7.708, 13.8], [5.724, 8.344, 13.129], [9.791, 1.892, 15.542], [1.404, 0.066, 17.64], [8.547, 4.694, 15.267]]}, "run_times": ["melt and quench of 2 cells with the learned potential PET-MAD, 64 runs (158 atoms): 3,214 to 6,331 s each on 4 vCPUs (AMD EPYC, Intel Xeon).", "r²SCAN relaxation, 126 runs (158 atoms): 135 to 856 s each on 16 vCPUs (AMD EPYC, Intel Xeon).", "HSE06 single point, 4 runs (158 atoms): 378 to 540 s each on 16 vCPUs (AMD EPYC)."]}